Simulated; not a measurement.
{"material": "amorphous Zr₂Al₂O₇", "defect": "Y in place of Zr", "method": "These results are calculated by density functional theory, in the hybrid HSE06 unless a key names another functional. The film is modelled by 6 periodic cells, with no surface, which were chosen from 8 for a low energy and a wide gap. First the learned potential PET-MAD-S 1.6 quenched them from the melt at about 60 K/ps, with springs to keep hot anions from pairing. r²SCAN then aged each by keeping whichever of over 100 local disturbances lowered it, and r²SCAN+rVV10 relaxed it to zero stress. Plain r²SCAN then relaxed its atoms once more. Each site is a random Zr atom of a cell. The film only relaxes about the defect, and isn't melted or annealed with it, so an impurity that was there during growth may be bonded otherwise. Our plane-wave PAW DFT code relaxed each charge at fixed volume and spin, first in r²SCAN (500 eV) from distorted starts and from the neighbouring charges' structures, and then in HSE06 (450 eV) from the best of those, at Γ. Spin–orbit coupling and zero-point motion are left out. Charged cells have Kumagai and Oba's correction, and vertical levels that of Gake et al., both in our own code, with the film's dielectric constants from perturbation theory in r²SCAN, at Γ in one to three of its cells.", "known_error": "In our tests, mostly on vacancies, H and main-group guests in oxides and nitrides, a site's thermodynamic level in HSE06 moved by 0.05 eV in VASP at the same structures (root mean square), by 0.2 in a cell four times as large, and by 0.2 with 60% more starts, which moved a mean of six sites by 0.1. Most hardly moved, and a few by 1 eV or more. Those starts moved HSE06's vertical levels by 0.4 eV, and formation energies in both HSE06 and r²SCAN by 0.2, apart from two sites in Si₃N₄. Where we compared them, HSE06's gaps of such cells lay from about 1.5 eV under measured ones (SiO₂ and AlN) to about 1 over (Nb₂O₅), so whether a level near an edge is in a real film's gap isn't settled.", "check_against_measurements": "In HSE06, eleven vertical levels in amorphous oxides were 0.9 eV from measured absorption, photoemission and detrapping energies (root mean square), which misses our bar of 0.6, though an absorption also has the attraction that these leave out. The error in a change was 1.2 eV, against 2.1 for predicting none. HSE06's thermodynamic levels in two silicate glasses failed against redox potentials in melts: under 80% of pairs were in order, and changes were worse than predicting none. A melt compensates each charge and these cells don't, and the errors follow the defect's charge, by about 1 eV for each unit.", "definitions": "A level is the Fermi level at which two relaxed charges are equal in energy, whatever barrier lies between them. A vertical level keeps the atoms of its first charge, and has no attraction between electron and hole. Each method's edges are its own highest filled and lowest empty levels of the same cell with nothing added. They can be tail states, and they and the film's own traps can lie on the miscoordinated atoms that a fast quench leaves. U is the level at which a charge gains an electron less that at which it loses one. It is given only at sites where every carrier is on or beside the defect, and the spin on the Y changes in both steps with no bond between anions made or broken, so its mean needn't be the difference of the mean levels. A carrier counts as spread if under about half of it lies in a sphere of 15 atoms' volume. So small a cell can't hold a shallow, hydrogen-like state. A state with no unpaired electron is spin-restricted. Each method has its own state of each charge, which is the lowest that it found, except that one with a spread carrier has to be 0.7 eV lower to count, and one with a carrier trapped elsewhere 0.5 eV. Charges that weren't tried can be lower, as the film itself can trap further carriers. A bond is any contact within 0.45 Å of the covalent radii's sum that no third atom bridges at over 80°. Formation energies have the Fermi level at the method's own valence edge, and exchange atoms with hcp Y and ω-Zr. They leave out what the glass itself gained, where undoing the defect shows a gain. If the Y held all the change, its formal valence would be the charge plus 4. An atom's spin or share is that in its Voronoi cell.", "charges_tried": ["0", "−1"], "site": "1 of 6", "place_angstrom": [6.78, 3.53, 9.09], "bonds_of_the_Zr_that_was_there_in_r2scan": "O at 1.95, O at 2.03, O at 2.11, O at 2.12, O at 2.21, O at 2.39, O at 2.84 Å", "the_host_cells_atoms_by_number_of_bonds_in_r2scan": {"Al": {"4": 6, "5": 12, "6": 2}, "O": {"3": 49, "4": 20, "5": 1}, "Zr": {"5": 1, "6": 5, "7": 11, "8": 3}}, "structure_before_relaxing_made_from_the_r2scan_host": {"lattice_angstrom": [[10.687, 0.014, -0.02], [0.013, 10.925, -0.003], [-0.019, -0.003, 10.468]], "positions_angstrom": {"Al1": [6.76, 8.61, 7.38], "Al2": [6.93, 5.65, 7.02], "Al3": [1.57, 10.05, 5.78], "Al4": [-0.47, 3.11, 3.59], "Al5": [4.49, 10.68, 9.73], "Al6": [6.2, 10.56, 2.06], "Al7": [4.22, 9.47, 6.69], "Al8": [9.28, 9.75, 7.52], "Al9": [1.66, 5.19, 5.63], "Al10": [7.29, 9.53, 4.71], "Al11": [7.59, 9.87, 10.31], "Al12": [4.49, 6.7, 8.56], "Al13": [7.41, 6.09, 4.16], "Al14": [9.52, 4.32, 1.08], "Al15": [3.92, 2.64, 0.07], "Al16": [1.07, 5.98, 2.55], "Al17": [9.47, 0.79, 5.26], "Al18": [6.32, 3.26, 4.87], "Al19": [4.49, 6.58, 5.16], "Al20": [0.92, 8.93, 2.6], "O21": [3.4, 10.61, 5.44], "O22": [5.0, 8.1, 7.64], "O23": [8.96, 2.8, 2.08], "O24": [4.42, 8.3, 1.84], "O25": [9.03, 2.48, 4.87], "O26": [7.28, 6.44, 2.33], "O27": [1.85, 5.67, 0.85], "O28": [8.64, 0.37, 6.73], "O29": [8.76, 5.89, 5.44], "O30": [1.59, 9.46, 4.12], "O31": [7.3, 7.07, 8.02], "O32": [1.84, 4.18, 7.26], "O33": [-0.1, 4.56, 2.58], "O34": [3.35, 9.39, 9.82], "O35": [4.6, 3.74, 5.22], "O36": [5.9, 10.43, 0.28], "O37": [7.5, 9.87, 8.48], "O38": [0.56, 0.66, 5.73], "O39": [7.86, 1.96, 8.69], "O40": [0.34, 3.85, 5.24], "O41": [8.67, 10.65, 4.12], "O42": [4.57, 6.05, 3.49], "O43": [3.37, 0.95, -0.08], "O44": [6.15, 1.55, 5.48], "O45": [7.76, 4.23, 10.83], "O46": [3.23, 2.04, 6.56], "O47": [9.56, 6.17, 0.76], "O48": [4.72, 6.81, 10.28], "O49": [3.39, 5.73, 6.22], "O50": [5.83, 9.82, 3.61], "O51": [10.38, 10.58, 8.75], "O52": [10.85, 1.46, 3.15], "O53": [6.22, 6.38, 5.51], "O54": [2.86, 2.98, 1.46], "O55": [1.32, 1.43, 8.67], "O56": [3.83, 11.28, 2.9], "O57": [-0.14, 3.57, 10.28], "O58": [8.04, 7.96, 3.96], "O59": [2.02, 7.59, 2.29], "O60": [8.65, 0.41, 0.11], "O61": [5.28, 2.63, 3.27], "O62": [5.44, 5.22, 8.05], "O63": [10.5, 7.3, 3.24], "O64": [6.11, 9.84, 6.15], "O65": [4.06, 8.25, 5.14], "O66": [10.73, 9.19, 6.3], "O67": [0.7, 6.62, 6.08], "O68": [2.1, 5.26, 3.86], "O69": [5.67, 2.58, 10.62], "O70": [5.45, 2.52, 7.94], "O71": [8.13, 8.13, -0.07], "O72": [1.08, 8.46, 9.91], "O73": [8.28, 4.87, 8.16], "O74": [7.13, 3.94, 6.31], "O75": [0.46, 0.96, 0.63], "O76": [10.11, 9.51, 1.95], "O77": [4.85, 10.79, 8.02], "O78": [7.09, 1.13, 2.26], "O79": [2.7, 6.63, 8.82], "O80": [5.02, 4.55, 1.55], "O81": [10.09, 2.78, 7.62], "O82": [0.17, 5.92, 8.7], "O83": [8.25, 8.75, 6.21], "O84": [7.69, 9.65, 1.75], "O85": [3.33, 3.76, 9.31], "O86": [1.99, 10.05, 1.59], "O87": [2.6, 2.41, 3.89], "O88": [2.4, 9.23, 7.21], "O89": [7.17, 4.32, 3.7], "O90": [9.74, 8.08, 8.17], "Zr91": [3.94, 3.85, 7.23], "Zr92": [2.01, 1.23, 2.18], "Zr93": [1.47, 4.69, 9.6], "Zr94": [6.59, 0.8, 7.35], "Zr95": [9.14, 0.49, 2.08], "Zr96": [9.2, 3.98, 6.33], "Zr97": [3.71, 4.08, 3.12], "Zr98": [3.67, 9.29, 3.45], "Zr99": [9.92, 1.6, 9.38], "Zr100": [9.8, 7.68, 5.22], "Zr101": [2.82, 7.72, 0.36], "Zr102": [8.96, 6.59, 9.25], "Zr103": [1.26, 2.2, 6.86], "Zr104": [5.43, 6.49, 1.69], "Zr105": [4.16, 1.43, 4.74], "Zr106": [1.51, 10.52, 9.91], "Zr107": [8.81, 7.86, 1.89], "Zr108": [6.8, 3.1, 1.9], "Zr109": [1.06, 7.73, 7.9], "Y110": [6.78, 3.53, 9.09]}}, "gap_in_hse06_ev": 5.54, "gap_in_r2scan_ev": 4.32, "levels": [{"charges": "0/−1", "above_valence_edge_in_hse06_ev": 0.91, "below_conduction_edge_in_hse06_ev": 4.64, "above_valence_edge_in_r2scan_ev": 0.18, "notes_on_hse06": ["Here the spin changes on the atoms beside the Y, and hardly on the Y itself."]}], "vertical_levels": [{"from_charge": "0", "to_charge": "−1", "above_valence_edge_in_hse06_ev": 2.28, "below_conduction_edge_in_hse06_ev": 3.27}], "states_in_hse06": [{"charge": "0", "unpaired_electrons": 1, "carriers": "on or beside the defect", "lowest_of_the_charges_tried_at_fermi_levels": "below 0.91 eV", "formation_energy_in_r2scan_ev": 2.31, "bonds_of_the_added_Y": "O at 2.13, O at 2.16, O at 2.23, O at 2.25, O at 2.30, O at 2.45, O at 2.79 Å", "atoms_with_most_spin": [{"atom": "O70", "spin": 0.82, "from_the_added_atom_angstrom": 2.2, "bonds": "Zr at 2.22, Zr at 2.24, Y at 2.25 Å"}], "other_minima": [{"uncorrected_energy_over_this_in_hse06_ev": -0.28, "unpaired_electrons": 1, "carriers": "some trapped elsewhere in the film"}, {"uncorrected_energy_over_this_in_hse06_ev": 0.07, "unpaired_electrons": 1}], "unpaired_electrons_tried_in_either_method": [1], "starts": {"HSE06": 5, "r²SCAN": 9}, "largest_force_ev_per_angstrom": 0.013, "relaxed_positions_of_atoms_that_moved_over_0.15_angstrom": {"Al16": [0.94, 5.96, 2.47], "Al20": [1.0, 9.08, 2.53], "O24": [4.19, 8.18, 1.94], "O59": [1.63, 7.57, 2.01], "O63": [10.33, 7.09, 3.35], "O70": [5.42, 2.52, 7.75], "Zr91": [3.84, 4.0, 7.18], "Zr98": [3.78, 9.38, 3.51]}}, {"charge": "−1", "unpaired_electrons": 0, "lowest_of_the_charges_tried_at_fermi_levels": "above 0.91 eV", "formation_energy_in_r2scan_ev": 2.49, "correction_included_in_hse06_ev": 0.12, "bonds_of_the_added_Y": "O at 2.12, O at 2.15, O at 2.21, O at 2.24, O at 2.34, O at 2.42, O at 2.86 Å", "unpaired_electrons_tried_in_either_method": [0], "starts": {"HSE06": 2, "r²SCAN": 7}, "largest_force_ev_per_angstrom": 0.016, "relaxed_positions_of_atoms_that_moved_over_0.15_angstrom": {"O24": [4.24, 8.19, 1.92], "O59": [1.73, 7.57, 2.08], "O63": [10.38, 7.15, 3.32]}}]}